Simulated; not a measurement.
{"formula": "Cu2InGaS4", "space_group": "I-4", "property": "Seebeck coefficient against doping and temperature", "of": {"carriers": "electrons"}, "method": {"name": "Boltzmann equation at a constant relaxation time, on r²SCAN's bands with spin–orbit coupling", "program": "The DFT code and BoltzTraP2 26.3.1", "known_error": "In our tests on 18 doped crystals with gaps under 1 eV in r²SCAN, it missed 76 measured coefficients by 24 μV/K in the median, and nine in ten by under 100."}, "notes": ["BoltzTraP2 interpolated the bands from 281 k-points that symmetry leaves distinct, and misses further points near the edges by about 1 meV.", "Each mass is that of one parabolic band with as many electrons and the same conductivity or Seebeck coefficient. Those are of the electrons alone, and count the undoped crystal's own among them.", "The values without an axis are for grains of all orientations side by side.", "While one sign of carrier conducts, the coefficient depends on how the relaxation time changes with energy, and not on its length. The second set of values has scattering in proportion to the density of states, which in doped crystals missed measurements by more, nearly always falling short, and sometimes had the wrong sign.", "The highest power factor is sought among the dopings of 10¹⁷ to 10²¹ per cm³ that give the coefficient the carriers' own sign, and leave the Fermi level within 0.5 eV of the gap.", "Doping only moves the Fermi level in the static crystal's bands, which is crude at 10²¹ per cm³. Phonon drag and polarons are left out, and whether the crystal can be so doped or so heated isn't calculated.", "The remaining notes are on the crystal's structure and ground state.", "r²SCAN puts Cu's and Ag's filled d levels too high, so such a compound's gap is typically 0.6 to 1.1 eV too narrow, and can close."], "caution": "Some of these results are doubtful; see the notes after them.", "structure": {"cell": {"a": 5.416, "c": 10.839}, "sites": [["Cu", "2a", 0, 0, 0], ["Cu", "2c", 0, 0.5, 0.25], ["In", "2b", 0, 0, 0.5], ["Ga", "2d", 0, 0.5, 0.75], ["S", "8g", 0.2342, 0.2363, 0.8685]], "relaxed_in": "r²SCAN", "starting_structure": "a calculated one from the Open Quantum Materials Database"}, "values": {"net_doping_per_cm3": [1e+18, 1e+19, 1e+20, 1e+21], "seebeck_coefficient_microvolt_per_K": {"300 K": [-246, -92, -27, null], "600 K": [-340, -162, -55, null], "900 K": [-363, -214, -82, null]}, "seebeck_coefficient_with_scattering_by_density_of_states_microvolt_per_K": {"300 K": [-192, -51, -4, null], "600 K": [-278, -104, -10, null], "900 K": [-319, -146, -20, null]}, "seebeck_coefficient_by_axis_microvolt_per_K": {"a": {"300 K": [-247, -92, -27, null], "600 K": [-341, -162, -55, null], "900 K": [-365, -214, -82, null]}, "c": {"300 K": [-246, -91, -27, null], "600 K": [-340, -161, -54, null], "900 K": [-360, -213, -81, null]}}, "conductivity_over_relaxation_time_1e18_per_ohm_m_s": {"300 K": [0.18, 1.6, 10, null], "600 K": [0.16, 1.5, 10, null], "900 K": [0.17, 1.3, 9.6, null]}, "conductivity_over_relaxation_time_by_axis_1e18_per_ohm_m_s": {"a": {"300 K": [0.18, 1.6, 11, null], "600 K": [0.16, 1.5, 10, null], "900 K": [0.17, 1.4, 9.8, null]}, "c": {"300 K": [0.18, 1.6, 9.9, null], "600 K": [0.15, 1.4, 9.7, null], "900 K": [0.16, 1.3, 9.2, null]}}, "undoped_seebeck_coefficient_microvolt_per_K": {"600 K": -479, "900 K": -311}, "undoped_seebeck_coefficient_with_scattering_by_density_of_states_microvolt_per_K": {"600 K": -627, "900 K": -400}, "undoped_seebeck_coefficient_by_axis_microvolt_per_K": {"a": {"600 K": -489, "900 K": -319}, "c": {"600 K": -458, "900 K": -294}}, "undoped_conductivity_over_relaxation_time_1e18_per_ohm_m_s": {"600 K": 0.003, "900 K": 0.071}, "undoped_conductivity_over_relaxation_time_by_axis_1e18_per_ohm_m_s": {"a": {"600 K": 0.003, "900 K": 0.072}, "c": {"600 K": 0.0029, "900 K": 0.07}}, "undoped_carriers_of_each_sign_per_cm3": {"600 K": 1.6e+16, "900 K": 4.4e+17}, "fermi_level_above_the_conduction_band_bottom_eV": {"300 K": [0.0, 0.1, 0.39, null], "600 K": [-0.07, 0.08, 0.38, null], "900 K": [-0.15, 0.03, 0.36, null]}, "conductivity_mass_in_electron_masses": {"300 K": [0.16, 0.18, 0.27, null], "600 K": [0.18, 0.19, 0.28, null], "900 K": [0.2, 0.21, 0.29, null]}, "seebeck_mass_in_electron_masses": {"300 K": [0.14, 0.15, 0.2, null], "600 K": [0.15, 0.16, 0.2, null], "900 K": [0.16, 0.17, 0.2, null]}, "highest_power_factor_over_relaxation_time_1e10_W_per_m_K2_s": {"300 K": 1.4, "600 K": 3.9, "900 K": 7.1}, "doping_at_that_power_factor_per_cm3": {"300 K": 5e+18, "600 K": 2e+19, "900 K": 3e+19}, "seebeck_coefficient_at_that_power_factor_microvolt_per_K": {"300 K": -135, "600 K": -135, "900 K": -134}, "gap_of_these_bands_eV": 0.78}, "ground_state": {"method": "r²SCAN", "program": "dft", "energy_above_hull_meV_per_atom": 4, "magnetic_order": "none"}, "notes_on_the_results": {"notes": ["The undoped crystal's own electrons and holes change the coefficient by 10 μV/K or more up to 10¹⁸ per cm³ at 900 K, and the second set's often at heavier doping and lower temperature too. Those values hang on the gap, and on giving electrons and holes the same relaxation time. r²SCAN usually makes a gap too narrow. HSE06 gives these bands a gap of 1.67 eV.", "The bands have a gap of 0.78 eV, against a gap of 0.79 eV without spin–orbit coupling.", "Within 0.3 eV of their bottom, the conduction bands have minima at Γ (one valley).", "The undoped values hang on the gap, and the coefficient above all on the assumption that electrons and holes have the same relaxation time. At 600 K they hold only for a perfect crystal, since a real one's defects can outnumber so few carriers. At 300 K the gap is too wide for the sums to give them.", "A null Seebeck coefficient at one doping is where the Fermi level would lie over 0.5 eV beyond the gap, which wasn't calculated."]}, "run_times": {"this_property": ["r²SCAN+SOC single point with band energies, 4 runs (8 atoms, 128 k-points): from 11 s (bands at 18 k-points) to 38 s (bands at 113 k-points) on 16 vCPUs (AMD EPYC), summing to 90 s.", "BoltzTraP2, band interpolation and Boltzmann transport (8 atoms, 12 bands, 281 irreducible k-points): 19 s on 4 vCPUs (AMD EPYC).", "BoltzTraP2, band interpolation and search for valleys (8 atoms, 12 bands, 281 irreducible k-points): 19 s on 4 vCPUs (AMD EPYC).", "Together these used 27 vCPU-minutes."]}}